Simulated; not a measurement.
{"formula": "CrCo3Ni2", "space_group": "C2/m", "property": "plasma frequency and Fermi velocity", "method": {"name": "r²SCAN", "program": "The DFT code and BoltzTraP2 26.3.1", "known_error": "In our tests on 28 metals, its plasma frequencies missed the measured ones by 13% in the median and were mostly too high, most of all in the magnets Fe and FeSn, at 1.7 and 2.6 times the measured."}, "notes": ["BoltzTraP2 interpolated the bands from 1150 irreducible k-points. The sums over the Fermi surface are at 300 K, without spin–orbit coupling. The plasma frequency is Drude's, unscreened. All electrons are taken to have one mean free path λ, which isn't calculated. Correlations that make electrons heavier are left out.", "These are the figures of the magnetic order that is given, and can change much with that order.", "The remaining notes are on the crystal's structure and ground state.", "r²SCAN puts the magnetic metals Cr, Fe and Co too low in energy beside many of their compounds, so one that has been made can seem unstable, most of all where that element is among its competing phases.", "r²SCAN can give a metal moments that are too large, or that the real one lacks, and can choose the wrong order."], "structure": {"cell": {"a": 8.78, "b": 4.913, "c": 7.369, "beta": 123.71}, "sites": [["Cr", "4i", 0.2463, 0, 0.6623], ["Co", "4g", 0, 0.2456, 0], ["Co", "8j", -0.0021, 0.2524, 0.3287], ["Ni", "4i", 0.2491, 0, 0.9998], ["Ni", "4i", 0.2521, 0, 0.3335]], "relaxed_in": "r²SCAN", "starting_structure": "a calculated one from the Alexandria database"}, "values": {"plasma_frequency_eV": 4.33, "rms_fermi_velocity_1e5_m_per_s": 3.31, "resistivity_times_mean_free_path_1e-16_ohm_m2": 10.0, "lowest_plasma_frequency_eV": 3.55, "highest_plasma_frequency_eV": 4.83, "resistivity_times_mean_free_path_along_best_axis_1e-16_ohm_m2": 8.15, "resistivity_times_mean_free_path_along_worst_axis_1e-16_ohm_m2": 14.9, "spin_polarisation_of_current_percent": -11}, "ground_state": {"method": "r²SCAN", "program": "dft", "energy_above_hull_meV_per_atom": 111, "magnetic_order": "ferrimagnetic"}, "notes_on_the_results": {"notes": ["The plasma frequency is 4.83 eV along b, 4.51 at 8° from the normal to the bc plane and 3.55 at 8° from c, with a root mean square of 4.33.", "The resistivity times λ is 8.15 × 10⁻¹⁶ Ω m² along b, 9.16 at 6° from the normal to the bc plane and 14.9 at 6° from c, with a harmonic mean of 10.0.", "The mean plasma frequency is 2.90 eV for the majority spin and 3.22 eV for the minority spin, which add in squares. In these sums the two spins have 0.15 and 0.57 states per eV and atom, with root-mean-square velocities of 4.88 and 2.76 × 10⁵ m/s. With one relaxation time, the current's spin polarisation is 11%, in favour of the minority spin."]}, "run_times": {"this_property": ["r²SCAN single point with band energies, 9 runs (12 atoms, 640 k-points, spin-polarised): from 62 s (bands at 164 k-points) to 1.8 min (bands at 220 k-points) on 16 vCPUs (Intel Xeon), summing to 11 min.", "BoltzTraP2, band interpolation and Boltzmann transport, 3 runs (12 atoms): from 8 s (20 bands, 164 irreducible k-points) to 14 s (21 bands, 1,150 irreducible k-points) on 4 vCPUs (Intel Xeon), summing to 35 s.", "Together these used 3.0 vCPU-hours."]}}